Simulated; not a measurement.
{"formula": "BaLa2F8", "space_group": "C2/m", "property": "band gap", "method": {"name": "HSE06, without phonons or spin–orbit coupling, but for the values that name the coupling", "program": "dft"}, "notes": ["Coordinates of k are in the reciprocal axes of the conventional cell."], "structure": {"cell": {"a": 7.348, "b": 11.025, "c": 4.44, "beta": 101.82}, "sites": [["Ba", "2a", 0, 0, 0], ["La", "4h", 0, 0.323, 0.5], ["F", "4g", 0, 0.2447, 0], ["F", "4i", 0.377, 0, 0.2043], ["F", "8j", 0.1862, 0.1358, 0.5663]], "relaxed_in": "r²SCAN", "starting_structure": "a calculated one, made by putting other elements into a structure from the Materials Project or the Crystallography Open Database and relaxing it with the learned potential PET-OMat"}, "values": {"band_gap_eV": 9.1, "gap_type": "direct", "valence_top_at": "Γ", "conduction_bottom_at": "Γ", "least_direct_gap_eV": 9.1, "band_gap_with_spin_orbit_eV": 9.02}, "ground_state": {"method": "r²SCAN", "program": "dft", "energy_above_hull_meV_per_atom": 39, "band_gap_eV": 7.34, "magnetic_order": "none"}, "notes_on_the_results": {"notes": ["The valence bands are as high at a point near k = (0, 0.44, 0), to within 0.01 eV.", "The gap with spin–orbit coupling is HSE06's, less the 0.08 eV that the coupling takes from the gap in r²SCAN on this structure."], "on_the_method": {"known_error": "In our tests on 19 halides to which it gave over 6 eV, HSE06 was 2 eV narrower than the measured gap on average."}}, "run_times": {"this_property": ["HSE06 single point with band energies (11 atoms, 36 k-points, bands at 5 k-points): 15 s on 16 vCPUs (Intel Xeon).", "r²SCAN+SOC single point with band energies (11 atoms, 54 k-points, with a search for the band edges over many further k-points): 12 s on 16 vCPUs (AMD EPYC).", "Together these used 7.2 vCPU-minutes.", "Of these, the runs added for a study of the band edges with spin–orbit coupling (methods run: r²SCAN+SOC) used 3.2 vCPU-minutes.", "A calculation may also rest on runs that weren't added for it."]}}